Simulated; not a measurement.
{"formula": "NaY2BiO6", "space_group": "R3", "property": "band gap", "method": {"name": "HSE06, without phonons or spin–orbit coupling, but for the values that name the coupling", "program": "dft", "known_error": "In our tests on 150 semiconductors to which it gave 1 to 4 eV, HSE06 missed the measured gap by 0.3 eV on average, and was up to about 1 eV too narrow in ionic ones."}, "notes": ["The change that spin–orbit coupling makes to the gap is from HSE06 made self-consistent with it.", "Coordinates of k are in the reciprocal axes of the conventional cell."], "structure": {"cell": {"a": 5.729, "c": 15.207}, "sites": [["Na", "3a", 0, 0, 0], ["Y", "3a", 0, 0, 0.2203], ["Y", "3a", 0, 0, 0.7239], ["Bi", "3a", 0, 0, 0.5175], ["O", "9b", 0.0034, 0.3609, 0.7862], ["O", "9b", 0.0644, 0.6844, 0.2782]], "relaxed_in": "r²SCAN", "starting_structure": "a calculated one from the Alexandria database"}, "values": {"band_gap_eV": 3.45, "gap_type": "indirect", "valence_top_at": "zone-boundary point k = (0.5, 0, 0.5)", "conduction_bottom_at": "Γ", "least_direct_gap_eV": 3.56, "least_direct_gap_at": "Γ", "band_gap_with_spin_orbit_eV": 3.48, "least_direct_gap_with_spin_orbit_eV": 3.57}, "ground_state": {"method": "r²SCAN", "program": "dft", "energy_above_hull_meV_per_atom": 62, "band_gap_eV": 2.41, "band_gap_with_spin_orbit_eV": 2.44, "magnetic_order": "none"}, "run_times": {"this_property": ["HSE06 single point with band energies, 2 runs (10 atoms): 12 s (3×3×3 k-mesh, bands at 1 k-point) and 37 s (4×4×4 k-mesh, bands at 2 k-points) on 16 vCPUs (Intel Xeon).", "HSE06+SOC single point with band energies (10 atoms, 3×3×3 k-mesh, bands at 1 k-point): 47 s on 16 vCPUs (Intel Xeon).", "Together these used 26 vCPU-minutes."]}}